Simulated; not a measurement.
{"formula": "La3MnGaS7", "space_group": "P6_3", "property": "surface energy and band edges", "of": {"face": "(0 0 0 1)", "terminations": ["S (out of MnS4), with 3 La at 1.29 Å beneath it as cut", "Ga, with MnS3 (out of MnS4) at 0.88 Å and 3 S at 2.30 Å beneath it as cut"]}, "method": {"name": "r²SCAN on a slab", "program": "dft"}, "notes": ["The cut isn't flat, but goes round some atoms.", "The cut breaks 9.9 La–S (3.04 to 3.51 Å), 3.3 Mn–S (2.62 Å) and 2.2 Ga–S (2.23 Å) bonds per nm², besides 1.1 Mn–Mn (3.03 Å) contacts, for the two new faces together.", "The slab's two sides differ, so its energy and stress are their means, and any pair of numbers is in the order of the terminations.", "The slab is bare and stoichiometric. A learned potential (PET-OMat) chose its cut.", "The remaining notes are on the crystal's structure and ground state.", "r²SCAN can choose the wrong magnetic order, or give one to a crystal that really has none."], "caution": "Some of these results are doubtful; see the notes after them.", "values": {"mean_surface_energy_J_per_m2": null, "ionisation_energy_eV": null, "electron_affinity_eV": null}, "structure": {"cell": {"a": 10.266, "c": 6.068}, "sites": [["La", "6c", 0.1394, 0.3748, 0], ["Mn", "2a", 0, 0, 0.2186], ["Ga", "2b", "1/3", "2/3", 0.5814], ["S", "2b", "1/3", "2/3", 0.2131], ["S", "6c", 0.0883, 0.2334, 0.4602], ["S", "6c", 0.1003, 0.5823, 0.7291]], "relaxed_in": "r²SCAN", "starting_structure": "a measured one from the Crystallography Open Database", "slab": {"atoms": 72, "thickness_A": 18.2, "surface_cell": {"a": 10.27, "b": 10.27, "gamma": 120.0}}}, "ground_state": {"method": "r²SCAN", "program": "dft", "energy_above_hull_meV_per_atom": 0, "magnetic_order": "antiferromagnetic"}, "notes_on_the_results": {"notes": ["Those differ slightly, which adds to the error of any difference between the runs, and can by itself fail a check.", "As cut, the slab has an electric field inside, from a polar cut or from charge that passes between its sides, and it wasn't relaxed. Another termination of this face needn't have one. Such a field tilts a slab's levels, and makes its energy depend on its thickness. So its figures are unreliable, and none is given as a value.", "The remaining notes are on the crystal's structure and ground state.", "Without a U, the gap in r²SCAN of a compound with moments on an open d shell can be several times too narrow."], "on_the_method": {"known_error": "None applies, since it gives no value."}}, "run_times": {"this_property": ["The learned potential PET-OMat, first guess at the structure, which DFT may not use (24 atoms): 9 s on 4 vCPUs (Intel Xeon).", "The learned potential PET-OMat, screening and relaxations of candidate slabs, 6 runs: from 1.9 min (at most 96 atoms, 1 face) to 7.9 min (at most 96 atoms, 12 faces) on 16 vCPUs (AMD EPYC), summing to 21 min.", "r²SCAN single point, 12 runs (spin-polarised): from 27 s (24 atoms, 28 k-points) to 5.4 min (24 atoms, 425 k-points) on 16 vCPUs (AMD EPYC), summing to 23 min.", "r²SCAN single point (120 atoms, 25 k-points, spin-polarised, cell with vacuum): 23 min on 32 vCPUs (Intel Xeon).", "r²SCAN single point, 2 runs (24 atoms, spin-polarised): 37 s (16 k-points) and 97 s (24 k-points) on 4 vCPUs (AMD EPYC).", "r²SCAN relaxation in a fixed cell, 4 runs (6 k-points, spin-polarised, cell with vacuum): from 94 s (48 atoms, 6 steps) to 2.3 min (72 atoms, 6 steps) on 16 vCPUs, summing to 8.2 min.", "r²SCAN single point with band energies, 2 runs (72 atoms, 8 k-points, bands at 17 k-points, spin-polarised, cell with vacuum): 4.3 to 4.5 min each on 16 vCPUs (AMD EPYC).", "r²SCAN single point with band energies (24 atoms, 16 k-points, bands at 1 k-point, spin-polarised): 44 s on 4 vCPUs (AMD EPYC).", "HSE06 single point with band energies (24 atoms, 16 k-points, bands at 2 k-points, spin-polarised): 2.1 min on 16 vCPUs (AMD EPYC).", "HSE06 single point (48 atoms, 4 k-points, spin-polarised, cell with vacuum): 56 min on 16 vCPUs (AMD EPYC).", "HSE06 single point, 2 runs (spin-polarised, cell with vacuum): 3.1 min (48 atoms, 4 k-points) and 3.4 min (72 atoms, 2 k-points) on 16 vCPUs (AMD EPYC).", "r²SCAN relaxation in a fixed cell, 2 runs (3 k-points, spin-polarised, cell with vacuum): 2.0 min (96 atoms, 5 steps) and 2.9 min (72 atoms, 11 steps) on 16 vCPUs (AMD EPYC).", "r²SCAN single point, 7 runs (spin-polarised): from 29 s (24 atoms, 40 k-points) to 4.5 min (24 atoms, 390 k-points) on 16 vCPUs (AMD EPYC), summing to 16 min.", "r²SCAN single point (24 atoms, 20 k-points, spin-polarised): 84 s on 4 vCPUs (Intel Xeon).", "r²SCAN single point, 2 runs (96 atoms, 30 k-points, spin-polarised, cell with vacuum): 8.2 to 8.7 min each on 32 vCPUs (AMD EPYC).", "r²SCAN single point with band energies (96 atoms, 8 k-points, bands at 17 k-points, spin-polarised, cell with vacuum): 9.7 min on 16 vCPUs (AMD EPYC).", "Together these used 63 vCPU-hours.", "These runs were for 7 cuts of its faces together."]}}